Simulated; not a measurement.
{"formula": "CmS2", "space_group": "P2_1/c", "property": "refractive index and optical absorption", "method": {"name": "r²SCAN by independent particles, moved to HSE06's gap, without excitons, local fields, phonons or spin–orbit coupling", "program": "dft", "known_error": "We have no test on magnets, and in our tests on 54 other crystals with direct gaps over 1.2 eV, it missed the refractive index measured below the gap by 3% on average."}, "notes": ["The onsets share the error of HSE06's gap. We have no test on such magnets, and in our tests on four magnetic dioxides of actinides HSE06 missed the measured gap by 0.3 eV on average.", "The remaining notes are on the crystal's structure and ground state.", "Nearly all the compounds of Cm from which the hull is built are copies of like elements' compounds, so a missing competing phase is likelier than usual.", "r²SCAN can choose the wrong magnetic order, or give one to a crystal that really has none."], "caution": "Some of these results are doubtful; see the notes after them.", "values": {"refractive_index_at_long_wavelengths": 2.95, "electronic_permittivity": 8.73, "refractive_index_at_589_nm": 3.4, "refractive_index_at_589_nm_by_polarisation": {"along a": 3.01, "along b": 3.36, "along c": 3.79}, "birefringence_at_long_wavelengths": 0.381, "birefringence_at_589_nm": 0.788, "abbe_number": null, "onset_of_direct_absorption_at_1_per_μm_eV": 2.17, "onset_above_band_gap_eV": 0.86, "onset_of_direct_absorption_at_10_per_μm_eV": 2.44, "direct_absorption_at_589_nm_per_μm": 0.69, "efficiency_of_an_ideal_solar_cell_0.5_μm_thick_by_direct_absorption_percent": 14.3}, "structure": {"cell": {"a": 8.022, "b": 3.997, "c": 7.984, "beta": 90.03}, "sites": [["Cm", "4e", 0.2243, 0.2085, 0.3692], ["S", "4e", 0.132, 0.7364, 0.1256], ["S", "4e", 0.4968, 0.6568, 0.3915]], "relaxed_in": "r²SCAN", "starting_structure": "a guess, made by putting other elements into another crystal's structure, with its cell estimated from like compounds, by learned potentials and a fit to DFT's volumes"}, "ground_state": {"method": "r²SCAN", "program": "dft", "energy_above_hull_meV_per_atom": 2, "magnetic_order": "antiferromagnetic"}, "notes_on_the_results": {"notes": ["Every transition is moved up by 0.36 eV, which makes the least direct gap 1.30 eV, as in HSE06. That is also its band gap.", "The transition across r²SCAN's least direct gap is forbidden or nearly so: its Kane energy 2|p|²/m is under 0.01 eV. The first transition at that point whose mean Kane energy is 1 eV or more lies 0.91 eV higher.", "Direct absorption that is under 1 per μm, but can still matter in a thick piece, begins at the least direct gap of 1.30 eV.", "Some polarisation reaches 1 per μm at 2.01 eV, and at 2.36 eV all of them do, a spread of 0.35 eV. The first polarisation lies at 16° from c and the last nearly perpendicular to the bc plane, 88° apart.", "Up to 8 eV, the mean ε₂, smoothed by 0.1 eV, has peaks of 10 at 3.7 eV and 10 at 6.2 eV.", "Light of 589 nm lies above the direct gap, so the index there is the real part of a complex one, which we haven't tested and which can change fast with the wavelength. The mean index rises by 0.2593 from 656 to 486 nm, for an Abbe number of 9.3, which doesn't count, since the crystal absorbs at or near those wavelengths.", "Sunlight (AM1.5G) offers 35.7 mA/cm² above the band gap of 1.30 eV, of which a film 500 nm thick on a mirror, with no reflection at its front, absorbs 15.8. With only the radiative loss of a perfect absorber with that gap, a film's efficiency would be 14.3%.", "In a magnet one shift for all transitions is crude, and those within an ion's own shell, which colour many such crystals, are missing. Local fields, which are strong in a molecule or a molecular ion, would lower the index most along its bonds, and can halve the birefringence. If p, d or f levels of Cm form a band edge, spin–orbit coupling mixes them, which can brighten a weak or forbidden transition, though not one that parity forbids, and can shrink the spread between polarisations. r²SCAN misplaces the f levels of Cm, so the transitions from or to them are unreliable.", "The remaining notes are on the crystal's structure and ground state.", "At its size, the gap in r²SCAN is typically 20 to 40% too narrow, by our tests, and can be under half the real one."]}, "run_times": {"this_property": ["HSE06 single point, 2 runs (24 atoms, 18 k-points, spin-polarised): 2.7 to 3.8 min each on 32 vCPUs.", "PBEsol+U single point, 2 runs (24 atoms, 9 k-points, spin-polarised): 14 to 16 s each on 4 vCPUs.", "PBEsol+U search for the lowest filling of the orbitals (24 atoms, 9 k-points, spin-polarised, light settings): 8 s on 4 vCPUs (AMD EPYC).", "r²SCAN single point with independent-particle optics, 2 runs (24 atoms, 96 k-points, spin-polarised): 92 s (1 k-point for the optics, 131 empty bands) and 79 min (193 empty bands, k·p interpolation between the k-points) on 16 vCPUs.", "Together these used 25 vCPU-hours."]}}